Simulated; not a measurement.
{"formula": "CsOH·3H2O", "space_group": "P2_1/c", "property": "surface energy and band edges", "of": {"face": "(0 0 1)", "termination": "CsH, with O at 0.99 Å beneath it as cut"}, "method": {"name": "r²SCAN+rVV10 on a slab, with HSE06 for the band edges that are marked so", "program": "dft", "known_error": "In our tests on ten faces, ionisation energies were on average 0.4 eV off in HSE06 and 0.8 in r²SCAN, and up to 1.1 and 1.7 too low (MgO), and seven faces' affinities 0.3 and 0.4 eV off on average, and up to 0.9 and 1.2; the surface energy is untested."}, "notes": ["Layers, chains or molecules can stay where the learned potential left them, with forces under the limit, so the outer atoms' moves are unsure.", "The cut parts a slightly buckled plane of atoms, and a face that ends in the whole plane can have very different values.", "The slab is bare and stoichiometric. A learned potential (PET-OMat) chose its cut and starting positions, from which r²SCAN+rVV10 relaxed it, with its middle held. A reconstruction may have been missed.", "The remaining notes are on the crystal's structure and ground state.", "The gap in r²SCAN+rVV10 is typically 20 to 30% too narrow, by our tests."], "values": {"surface_energy_J_per_m2": 0.31, "ionisation_energy_eV": 5.39, "electron_affinity_eV": 0.05, "ionisation_energy_hse06_eV": 6.19, "electron_affinity_hse06_eV": -0.32, "tensile_surface_stress_averaged_over_directions_N_per_m": 0.0, "outer_atoms_move_out_from_slab_middle_A": {"Cs": -0.46, "H": 0.03}}, "structure": {"cell": {"a": 8.597, "b": 5.923, "c": 12.125, "beta": 127.78}, "sites": [["Cs", "4e", 0.1822, 0.1578, 0.2428], ["O", "4e", 0.002, 0.7067, 0.0973], ["O", "4e", 0.2696, 0.6281, 0.4361], ["O", "4e", 0.3042, 0.5345, 0.111], ["O", "4e", 0.4957, 0.1831, 0.1369], ["H", "4e", 0.1129, 0.1207, 0.4807], ["H", "4e", 0.1152, 0.6448, 0.1048], ["H", "4e", 0.3013, 0.6491, 0.0518], ["H", "4e", 0.3419, 0.5129, 0.5102], ["H", "4e", 0.3532, 0.6577, 0.4073], ["H", "4e", 0.4294, 0.6295, 0.263], ["H", "4e", 0.4235, 0.1724, 0.6268]], "relaxed_in": "r²SCAN+rVV10", "starting_structure": "a measured one from the Crystallography Open Database", "slab": {"atoms": 144, "thickness_A": 28.8, "surface_cell": {"a": 5.92, "b": 8.6, "gamma": 90.0}}}, "ground_state": {"method": "r²SCAN+rVV10", "program": "dft", "energy_above_hull_meV_per_atom": 0, "magnetic_order": "none"}, "notes_on_the_results": {"notes": ["Relaxing forms new O–H bonds of 1.04 Å.", "The cut breaks 3.9 Cs–O (3.18 Å) bonds per nm², besides 23.6 Cs–O (3.41 to 3.90 Å) contacts and 3.9 H···O (1.56 Å) hydrogen bonds, for the two new faces together.", "Another cut of this face gives 0.31 J/m².", "The remaining notes are on the crystal's structure and ground state.", "Its volume ends 6% smaller than in the measured structure from which it began. The calculation leaves out thermal and zero-point expansion."]}, "run_times": {"this_property": ["The learned potential PET-OMat, first guess at the structure, which DFT may not use (48 atoms): 25 s on 4 vCPUs (Intel Xeon).", "The learned potential PET-OMat, screening and relaxations of candidate slabs, 4 runs: from 6.4 min (at most 128 atoms, 1 face) to 23 min (at most 200 atoms, 8 faces) on 16 vCPUs (AMD EPYC), summing to 56 min.", "r²SCAN+rVV10 relaxation in a fixed cell, 14 runs (6 k-points, cell with vacuum): from 46 s (96 atoms, 13 steps) to 2.5 min (144 atoms, 9 steps) on 16 vCPUs, summing to 18 min.", "r²SCAN+rVV10 single point, 26 runs: from 11 s (96 atoms, 6 k-points, cell with vacuum) to 81 s (144 atoms, 8 k-points, cell with vacuum) on 16 vCPUs, summing to 15 min.", "r²SCAN+rVV10 single point with band energies, 9 runs: from 4 s (48 atoms, 18 k-points, bands at 1 k-point) to 3.0 min (144 atoms, 8 k-points, bands at 18 k-points, cell with vacuum) on 16 vCPUs, summing to 15 min.", "HSE06 single point with band energies (48 atoms, 12 k-points, bands at 2 k-points): 22 s on 16 vCPUs (AMD EPYC).", "HSE06 single point, 7 runs (96 atoms, cell with vacuum): from 41 s (3 k-points) to 4.2 min (6 k-points) on 16 vCPUs, summing to 15 min.", "Together these used 32 vCPU-hours.", "These runs were for 7 cuts of its faces together."]}}